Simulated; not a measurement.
{"formula": "La2Ag2Ti3O10", "space_group": "I4/mmm", "property": "effective masses", "method": {"name": "r²SCAN without spin–orbit coupling or phonons, as the bare bands' conductivity masses, averaged over each edge's carriers at 300 K", "program": "The DFT code and BoltzTraP2 26.3.1"}, "notes": ["A carrier's mass is the harmonic mean over directions.", "The distance to the next band is the least at one k-point, among the states within 0.1 eV of the edge.", "Values are capped at 50 mₑ. A heavier mass is only rough, and the interpolation's noise can make it far too light.", "Coordinates of k are in the reciprocal axes of the conventional cell.", "The remaining notes are on the crystal's structure and ground state.", "r²SCAN puts Cu's and Ag's filled d levels too high, so such a compound's gap is typically 0.8 to 1.5 eV too narrow, and can close."], "caution": "Some of these results are doubtful; see the notes after them.", "structure": {"cell": {"a": 3.837, "c": 28.821}, "sites": [["Ag", "4e", 0, 0, 0.2869], ["La", "4e", 0, 0, 0.4253], ["Ti", "2a", 0, 0, 0], ["Ti", "4e", 0, 0, 0.1474], ["O", "4c", 0, 0.5, 0], ["O", "4e", 0, 0, 0.067], ["O", "4e", 0, 0, 0.2081], ["O", "8g", 0, 0.5, 0.1322]], "relaxed_in": "r²SCAN", "starting_structure": "a measured one from the Crystallography Open Database"}, "values": {"electron_mass_mₑ": 0.66, "electron_masses_by_direction_mₑ": {"in the ab plane": 0.44, "along c": "over 50"}, "electron_density_of_states_mass_mₑ": 1.2, "effective_density_of_conduction_states_at_300_K_per_cm3": 3.2e+19, "conduction_bottom_at": "Γ", "distance_to_the_next_conduction_band_eV": 0.31, "hole_mass_mₑ": 3.4, "hole_masses_by_direction_mₑ": {"in the ab plane": 2.4, "along c": 16}, "hole_density_of_states_mass_mₑ": 16, "effective_density_of_valence_states_at_300_K_per_cm3": 1.6e+21, "valence_top_at": "zone-boundary point k = (0.5, 0, 0.5)", "distance_to_the_next_valence_band_eV": 0.0}, "ground_state": {"method": "r²SCAN", "program": "dft", "energy_above_hull_meV_per_atom": 38, "magnetic_order": "none"}, "notes_on_the_results": {"notes": ["Electrons, whose edge lies at Γ: 0.44 mₑ in the ab plane and over 100000 along c, with a harmonic mean of 0.66. Their density-of-states mass, with all bands and valleys, is 1.18 mₑ. At the edge's own wavevector, the next band lies 0.34 eV higher. Among the states within 0.1 eV of the edge, that vertical distance falls to about 0.31 eV.", "Two bands meet at the valence top."], "on_the_method": {"known_error": "We have no test on bands as narrow as its holes', whose masses depend strongly on the functional, and whose real carriers often hop as small polarons, while in our tests the electrons' masses of 12 semiconductors were 8% off HSE06's."}}, "run_times": {"this_property": ["r²SCAN single point with band energies, 2 runs (17 atoms, 49 k-points): 10 s (bands at 2 k-points) and 21 s (bands at 35 k-points) on 4 vCPUs (Intel Xeon).", "r²SCAN single point with band energies, 5 runs (17 atoms, 49 k-points): from 6 s (bands at 80 k-points) to 22 s (bands at 320 k-points) on 16 vCPUs (AMD EPYC), summing to 71 s.", "BoltzTraP2, band interpolation and Boltzmann transport (17 atoms, 8 bands, 523 irreducible k-points): 12 s on 4 vCPUs (Intel Xeon).", "Together these used 22 vCPU-minutes."]}}